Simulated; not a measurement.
{"formula": "Cs2MgBe2Se4", "space_group": "C2/m", "property": "refractive index and optical absorption", "method": {"name": "r²SCAN+rVV10 by independent particles, moved to HSE06's gap, without excitons, local fields, phonons or spin–orbit coupling", "program": "dft", "known_error": "In our tests on 54 crystals with direct gaps over 1.2 eV, it missed the refractive index measured below the gap by 3% on average, while Abbe numbers were about a quarter too high, and absorption near the edge was often only half the measured."}, "notes": ["The onsets share the error of HSE06's gap. In our tests on 150 semiconductors to which it gave 1 to 4 eV, HSE06 missed the measured gap by 0.3 eV on average, and was up to about 1 eV too narrow in ionic ones.", "Coordinates of k are in the reciprocal axes of the conventional cell.", "The remaining notes are on the crystal's structure and ground state.", "The gap in r²SCAN+rVV10 is typically 20 to 30% too narrow, by our tests."], "structure": {"cell": {"a": 15.058, "b": 3.869, "c": 8.142, "beta": 107.57}, "sites": [["Cs", "4i", 0.1314, 0, 0.5329], ["Mg", "2a", 0, 0, 0], ["Be", "4i", 0.3258, 0, 0.0256], ["Se", "4i", 0.2035, 0, 0.1428], ["Se", "4i", 0.4684, 0, 0.2038]], "relaxed_in": "r²SCAN+rVV10", "starting_structure": "a calculated one from the Alexandria database"}, "values": {"refractive_index_at_long_wavelengths": 2.2, "electronic_permittivity": 4.84, "refractive_index_at_589_nm": 2.29, "refractive_index_at_589_nm_by_polarisation": {"nearly perpendicular to the ab plane": 2.27, "along b": 2.29, "at 7° from a": 2.3}, "birefringence_at_long_wavelengths": 0.028, "birefringence_at_589_nm": 0.031, "abbe_number": 19, "onset_of_direct_absorption_at_1_per_μm_eV": 3.89, "onset_above_band_gap_eV": 0.54, "onset_of_direct_absorption_at_10_per_μm_eV": 4.45, "direct_absorption_at_589_nm_per_μm": 0, "efficiency_of_an_ideal_solar_cell_0.5_μm_thick_by_direct_absorption_percent": 0.5}, "ground_state": {"method": "r²SCAN+rVV10", "program": "dft", "energy_above_hull_meV_per_atom": 38, "magnetic_order": "none"}, "notes_on_the_results": {"notes": ["Every transition is moved up by 0.43 eV, which makes the least direct gap 3.37 eV, as in HSE06. That is also its band gap, to within 0.02 eV.", "The transition across r²SCAN+rVV10's least direct gap, at the zone-boundary point k = (0, 0, 0.5), is forbidden or nearly so: its Kane energy 2|p|²/m is under 0.01 eV. The first transition at that point whose mean Kane energy is 1 eV or more lies 1.26 eV higher.", "Direct absorption that is under 1 per μm, but can still matter in a thick piece, begins at the least direct gap of 3.37 eV.", "Some polarisation reaches 1 per μm at 3.62 eV, and at 4.15 eV all of them do, a spread of 0.53 eV. The first polarisation lies along b and the last nearly perpendicular to the bc plane, 90° apart. In between, the strongest absorption falls back to 1.9 per μm, at 3.80 eV.", "Up to 10 eV, the mean ε₂, smoothed by 0.1 eV, has a peak of 10 at 6.7 eV."]}, "run_times": {"this_property": ["HSE06 single point with band energies (9 atoms, 48 k-points, bands at 5 k-points): 24 s on 16 vCPUs (Intel Xeon).", "r²SCAN+rVV10 single point with independent-particle optics (9 atoms, 80 k-points, 90 bands, k·p interpolation between the k-points): 42 s on 4 vCPUs (Intel Xeon).", "r²SCAN+rVV10 single point with independent-particle optics (9 atoms, 80 k-points, 1 k-point for the optics, 19 empty bands): 24 s on 4 vCPUs (Intel Xeon).", "Together these used 11 vCPU-minutes."]}}